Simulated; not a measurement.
{"material": "NbCr₂ on GaN(10-10)", "family": "contacts to nitride semiconductors", "design": {"semiconductor": "GaN", "face": "(10-10)", "contact": "NbCr2"}, "name": "NbCr₂ on GaN(10-10)", "semiconductor": "GaN", "semiconductor_face": "(10-10)", "contact": "NbCr2", "contact_structure": "relaxed from COD 1524739", "contact_space_group": "Fd-3m", "spin": "none, so any magnetic order is left out", "terminating_element": null, "segregated_element": null, "method": "Periodic cells of alternating semiconductor and contact, each with two interfaces and its own orientation of the contact, which takes the strain. The learned potential PET-MAD chose each cell's endings and arrangement. Our DFT code then relaxed all but the semiconductor's middle in r²SCAN (PAW, 480 eV). A barrier joins r²SCAN's Fermi level to the bulk's HSE06 band edges through the electrostatic potential in that middle, with spin–orbit coupling in the valence edge. It and the interface energy are means of the cell's two interfaces. The interface energy is against the bulk semiconductor and the strained contact, whose strain energy is the learned potential's, at the chemical potentials given, which are in the middle of any range that is left free, and against the pure element for any added atoms. That with no reservoir has each cell at the potentials that favour it least, of those that the two crystals allow. A relaxation has settled once its forces are under 0.12 eV/Å and the next step promises under 0.03 eV, or once they are under 0.35 eV/Å and two steps have gained under 0.03 eV.", "check_against_measurements": {"summary": "This method failed its comparison with measurements on such contacts. Against published electron barriers of 13 contacts on GaN and AlN, it was 1.16 eV off (root mean square), though studies of n-type and p-type layers differ by more than that among themselves. Within one study, the difference between two contacts was 1.00 eV off, which is worse than the 0.42 eV of predicting none. AlGaN₂, BN, most compounds and interface energies are unchecked. That comparison came before the search was made to favour stoichiometric faces, and a rerun of most of its cases was still worse than predicting none. The calculated gaps of GaN and AlN are 3.15 and 5.61 eV, against a measured 3.43 (Liu et al., MRS Proceedings) and 6.02 (Physical Review B 82, 075208, 2010). So these values are this method's, and aren't known to be a real contact's.", "properties": {}}, "notes": ["every interface is clean and at 0 K; the search lets the outer 3 to 4 Å of each crystal mix, which for a reactive metal can take up most or all of the contact, as that may be only 11 Å thick", "the search is short and can miss the lowest arrangement, and the barriers have no image lowering or band bending", "the k-mesh is shifted to leave out the zone's centre, so states at a band's very edge aren't sampled; a negative barrier means that the Fermi level lies in the band, and its size is rough", "VASP supplied the band edges' small steps from the k-mesh to the true extrema, and the spin–orbit shift", "in choosing the cells, any more or less N than a stoichiometric face has was priced at whichever end of the semiconductor's range of chemical potentials favours it least"], "caution": "Some of these results are doubtful; see the notes after them.", "electron_barrier_eV": 0.67, "hole_barrier_eV": 2.48, "hse06_band_gap_eV": 3.15, "interface_energy_J_per_m2": 1.2, "interface_energy_with_no_reservoir_J_per_m2": 1.32, "values_are": "means over the cells", "cells_without_a_result": 0, "barrier_standard_error_eV": 0.27, "barrier_standard_error_is": "from the 0.27 eV by which such a contact's cells usually scatter", "chemical_potentials_against_the_elements_eV": {"Ga": -0.65, "N": -0.65, "Nb": -0.04, "Cr": -0.02}, "cells": [{"contact_face": "(100)", "contact_strains_percent": [6.2, -2.2], "area_angstrom2": 49.7, "formula": "Cr26Ga42N43Nb15", "electron_barrier_eV": 0.67, "hole_barrier_eV": 2.48, "interface_energy_J_per_m2": 1.2, "k_mesh": [6, 4, 1], "largest_force_eV_per_angstrom": 0.111, "relaxation_settled": true, "thickest_mixed_layer_angstrom": 2.4, "contact_atoms": 41, "contact_atoms_over_3.6_angstrom_from_the_semiconductors": 14, "structure_from_the_learned_potential": {"lattice_angstrom": [[0.0, 5.194, 0.0], [-9.565, 0.0, 0.0], [2.779, 0.094, 31.096]], "species": ["Cr", "Cr", "Cr", "Cr", "Nb", "Nb", "Cr", "Cr", "Cr", "Cr", "Nb", "N", "Nb", "N", "N", "Ga", "Ga", "Ga", "N", "Ga", "N", "Ga", "Ga", "N", "N", "N", "N", "Ga", "N", "Ga", "Ga", "Ga", "N", "Ga", "N", "Ga", "N", "Ga", "N", "Ga", "N", "Ga", "N", "Ga", "N", "Ga", "N", "Ga", "N", "Ga", "N", "Ga", "N", "Ga", "N", "Ga", "N", "Ga", "N", "Ga", "N", "Ga", "N", "Ga", "N", "Ga", "N", "Ga", "N", "Ga", "N", "Ga", "N", "Ga", "N", "Ga", "N", "Ga", "N", "Ga", "N", "Ga", "N", "N", "Ga", "Ga", "Ga", "N", "Ga", "N", "N", "N", "N", "Ga", "Ga", "Nb", "Ga", "Cr", "Cr", "Nb", "Nb", "Cr", "Cr", "Cr", "Cr", "N", "Nb", "Nb", "Cr", "Cr", "Cr", "Cr", "Nb", "Nb", "Cr", "Cr", "Cr", "Cr", "Nb", "Nb", "Cr", "Cr", "Cr", "Cr", "Nb", "Nb"], "cartesian_positions_angstrom": [[-1.518, 0.172, -12.797], [-8.645, 0.188, -12.731], [-6.284, 0.14, -12.563], [-3.936, 0.099, -12.548], [-2.733, 2.657, -11.919], [-7.529, 2.75, -11.676], [-0.235, 4.094, -11.138], [-0.487, 1.531, -11.046], [-5.102, 3.982, -10.783], [-4.962, 1.268, -10.565], [-2.431, 5.077, -10.236], [-1.57, 3.038, -10.204], [-7.69, 0.207, -10.137], [-0.254, 0.265, -9.525], [-5.877, 5.158, -9.305], [-8.98, 2.774, -9.207], [-6.405, 2.778, -9.122], [-3.461, 2.83, -9.112], [-3.402, 0.96, -8.989], [-0.06, 5.173, -7.489], [-9.527, 3.207, -7.417], [-6.3, 5.144, -7.345], [-3.244, 0.086, -7.269], [-3.208, 3.341, -7.278], [-6.377, 3.199, -7.245], [-7.986, 0.606, -6.565], [-1.573, 0.656, -6.476], [-1.58, 2.61, -6.488], [-4.817, 0.668, -6.357], [-7.98, 2.558, -6.403], [-4.777, 2.603, -6.365], [-4.786, -0.004, -4.543], [-4.783, 3.249, -4.563], [-1.587, 0.003, -4.604], [-1.586, 3.236, -4.636], [-7.976, -0.005, -4.622], [-7.976, 3.23, -4.602], [-6.377, 2.599, -3.682], [-6.377, 0.642, -3.682], [-3.188, 2.599, -3.682], [-3.188, 0.642, -3.682], [0.0, 2.599, -3.682], [0.0, 0.642, -3.682], [-3.188, 0.002, -1.841], [-3.188, 3.239, -1.841], [0.0, 0.002, -1.841], [0.0, 3.239, -1.841], [-6.377, 0.002, -1.841], [-6.377, 3.239, -1.841], [-4.783, 2.599, -0.92], [-4.783, 0.642, -0.92], [-1.594, 2.599, -0.92], [-1.594, 0.642, -0.92], [-7.971, 2.599, -0.92], [-7.971, 0.642, -0.92], [-1.594, 0.002, 0.92], [-1.594, 3.239, 0.92], [-7.971, 0.002, 0.92], [-7.971, 3.239, 0.92], [-4.783, 0.002, 0.92], [-4.783, 3.239, 0.92], [-3.188, 2.599, 1.841], [-3.188, 0.642, 1.841], [0.0, 2.599, 1.841], [0.0, 0.642, 1.841], [-6.377, 2.599, 1.841], [-6.377, 0.642, 1.841], [0.0, 0.002, 3.682], [0.0, 3.239, 3.682], [-6.377, 0.002, 3.682], [-6.377, 3.239, 3.682], [-3.188, 0.002, 3.682], [-3.188, 3.239, 3.682], [-1.595, 2.602, 4.576], [-1.587, 0.649, 4.603], [-7.969, 2.602, 4.575], [-7.977, 0.649, 4.608], [-4.782, 2.582, 4.571], [-4.786, 0.623, 4.646], [-1.557, 5.212, 6.428], [-4.779, 3.202, 6.404], [-8.002, 5.219, 6.439], [-7.96, 3.268, 6.422], [-1.602, 3.261, 6.427], [-4.792, 5.15, 6.502], [-6.366, 2.57, 7.3], [-3.196, 2.554, 7.309], [-3.137, 0.583, 7.364], [-9.56, 2.708, 7.322], [-6.438, 0.602, 7.403], [-9.562, 0.72, 7.424], [-6.07, 2.964, 9.151], [-3.477, 2.912, 9.17], [-2.751, 0.146, 9.245], [-6.868, 0.245, 9.314], [-0.063, 1.14, 9.514], [-9.48, 3.697, 9.763], [-4.779, 1.622, 9.995], [-4.76, 4.056, 10.045], [-2.313, 2.496, 10.8], [-7.113, 2.796, 10.848], [-1.402, 4.894, 11.434], [-8.354, 0.215, 11.507], [-3.62, 0.13, 11.683], [-5.986, 0.244, 11.703], [-0.617, 1.223, 11.919], [-4.703, 2.794, 12.529], [-9.419, 2.953, 12.502], [-2.353, 3.99, 13.369], [-7.086, 4.176, 13.338], [-2.295, 1.401, 13.305], [-7.062, 1.564, 13.37], [-4.695, 0.206, 14.223], [-9.534, 0.297, 14.052], [-1.125, 2.81, 15.061], [-5.862, 2.84, 15.063], [-3.502, 2.778, 15.086], [-8.282, 2.862, 15.002], [-2.311, 0.204, 15.938], [-7.107, 0.26, 15.844], [-9.518, 1.52, 16.674], [-4.685, 1.531, 16.802], [-9.508, 4.131, 16.704], [-4.685, 4.113, 16.785], [-2.355, 2.805, 17.685], [-7.092, 2.866, 17.5]]}, "structure_relaxed_in_r2scan": {"lattice_angstrom": [[0.0, 5.194, 0.0], [-9.565, 0.0, 0.0], [2.763, 0.085, 31.032]], "species": ["Cr", "Cr", "Cr", "Cr", "Nb", "Nb", "Cr", "Cr", "Cr", "Cr", "Nb", "N", "Nb", "N", "N", "Ga", "Ga", "Ga", "N", "Ga", "N", "Ga", "Ga", "N", "N", "N", "N", "Ga", "N", "Ga", "Ga", "Ga", "N", "Ga", "N", "Ga", "N", "Ga", "N", "Ga", "N", "Ga", "N", "Ga", "N", "Ga", "N", "Ga", "N", "Ga", "N", "Ga", "N", "Ga", "N", "Ga", "N", "Ga", "N", "Ga", "N", "Ga", "N", "Ga", "N", "Ga", "N", "Ga", "N", "Ga", "N", "Ga", "N", "Ga", "N", "Ga", "N", "Ga", "N", "Ga", "N", "Ga", "N", "N", "Ga", "Ga", "Ga", "N", "Ga", "N", "N", "N", "N", "Ga", "Ga", "Nb", "Ga", "Cr", "Cr", "Nb", "Nb", "Cr", "Cr", "Cr", "Cr", "N", "Nb", "Nb", "Cr", "Cr", "Cr", "Cr", "Nb", "Nb", "Cr", "Cr", "Cr", "Cr", "Nb", "Nb", "Cr", "Cr", "Cr", "Cr", "Nb", "Nb"], "cartesian_positions_angstrom": [[-1.525, 0.178, -12.792], [-8.653, 0.158, -12.717], [-6.287, 0.149, -12.551], [-3.912, 0.097, -12.552], [-2.703, 2.638, -11.944], [-7.548, 2.742, -11.683], [-0.216, 4.075, -11.114], [-0.514, 1.527, -11.049], [-5.144, 4.028, -10.776], [-4.97, 1.232, -10.553], [-2.403, 5.114, -10.241], [-1.638, 3.121, -10.216], [-7.729, 0.224, -10.121], [-0.273, 0.289, -9.498], [-5.901, 5.21, -9.316], [-8.93, 2.724, -9.2], [-6.407, 2.753, -9.12], [-3.46, 2.835, -9.144], [-3.429, 0.961, -8.982], [-0.056, 5.169, -7.49], [-9.519, 3.212, -7.404], [-6.305, 5.152, -7.348], [-3.247, 0.095, -7.279], [-3.204, 3.349, -7.286], [-6.366, 3.214, -7.233], [-7.987, 0.611, -6.536], [-1.576, 0.664, -6.47], [-1.578, 2.617, -6.5], [-4.818, 0.678, -6.351], [-7.974, 2.568, -6.406], [-4.767, 2.614, -6.373], [-4.787, -0.002, -4.553], [-4.78, 3.251, -4.553], [-1.587, 0.004, -4.617], [-1.586, 3.238, -4.629], [-7.977, -0.004, -4.631], [-7.975, 3.233, -4.588], [-6.377, 2.599, -3.682], [-6.377, 0.642, -3.682], [-3.188, 2.599, -3.682], [-3.188, 0.642, -3.682], [0.0, 2.599, -3.682], [0.0, 0.642, -3.682], [-3.188, 0.002, -1.841], [-3.188, 3.239, -1.841], [0.0, 0.002, -1.841], [0.0, 3.239, -1.841], [-6.377, 0.002, -1.841], [-6.377, 3.239, -1.841], [-4.783, 2.599, -0.92], [-4.783, 0.642, -0.92], [-1.594, 2.599, -0.92], [-1.594, 0.642, -0.92], [-7.971, 2.599, -0.92], [-7.971, 0.642, -0.92], [-1.594, 0.002, 0.92], [-1.594, 3.239, 0.92], [-7.971, 0.002, 0.92], [-7.971, 3.239, 0.92], [-4.783, 0.002, 0.92], [-4.783, 3.239, 0.92], [-3.188, 2.599, 1.841], [-3.188, 0.642, 1.841], [0.0, 2.599, 1.841], [0.0, 0.642, 1.841], [-6.377, 2.599, 1.841], [-6.377, 0.642, 1.841], [0.0, 0.002, 3.682], [0.0, 3.239, 3.682], [-6.377, 0.002, 3.682], [-6.377, 3.239, 3.682], [-3.188, 0.002, 3.682], [-3.188, 3.239, 3.682], [-1.592, 2.604, 4.592], [-1.585, 0.652, 4.591], [-7.971, 2.604, 4.592], [-7.977, 0.651, 4.598], [-4.782, 2.583, 4.58], [-4.786, 0.626, 4.633], [-1.55, 5.221, 6.429], [-4.776, 3.21, 6.401], [-7.998, 5.224, 6.444], [-7.949, 3.272, 6.428], [-1.597, 3.269, 6.43], [-4.789, 5.157, 6.504], [-6.358, 2.572, 7.314], [-3.191, 2.561, 7.314], [-3.137, 0.601, 7.339], [-9.553, 2.724, 7.362], [-6.43, 0.614, 7.391], [-9.556, 0.729, 7.415], [-6.062, 2.989, 9.165], [-3.468, 2.951, 9.174], [-2.757, 0.114, 9.223], [-6.846, 0.215, 9.314], [-0.07, 1.117, 9.522], [-9.524, 3.663, 9.762], [-4.771, 1.605, 9.973], [-4.759, 4.066, 10.066], [-2.331, 2.453, 10.801], [-7.125, 2.734, 10.857], [-1.449, 4.887, 11.412], [-8.351, 0.185, 11.45], [-3.64, 0.111, 11.665], [-6.0, 0.231, 11.705], [-0.621, 1.199, 11.902], [-4.697, 2.809, 12.473], [-9.45, 2.946, 12.479], [-2.359, 3.993, 13.353], [-7.109, 4.139, 13.312], [-2.322, 1.384, 13.29], [-7.08, 1.539, 13.341], [-4.704, 0.215, 14.209], [-9.575, 0.285, 14.025], [-1.157, 2.808, 15.038], [-5.884, 2.827, 15.012], [-3.508, 2.773, 15.054], [-8.299, 2.837, 14.953], [-2.335, 0.206, 15.937], [-7.119, 0.236, 15.775], [-9.546, 1.515, 16.625], [-4.721, 1.532, 16.755], [-9.509, 4.116, 16.656], [-4.699, 4.098, 16.733], [-2.373, 2.82, 17.655], [-7.111, 2.851, 17.432]]}}], "notes_on_the_results": {"notes": ["in its cell the two crystals have mixed, so the interface isn't abrupt: the barrier there is that of the mixed layer found, and not of the contact's own crystal and face, and the interface energy includes the heat of that reaction, as far as this thin cell and short search let it go", "the search could add or remove atoms at the chemical potentials given, as if from a reservoir, and the interface energy includes what that gained; had the two crystals been their only source, with pure elements left over, the same cells would give 1.32 J/m², or less if those elements reacted in turn"]}, "run_times": ["structure search with the learned potential PET-MAD (126 atoms): 826 s on 16 vCPUs (AMD EPYC).", "r²SCAN relaxation in our DFT code (126 atoms): 220 s on 16 vCPUs (AMD EPYC).", "r²SCAN single point in our DFT code (126 atoms): 898 s on 16 vCPUs (AMD EPYC)."]}